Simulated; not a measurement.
{"formula": "TiPt2Au", "space_group": "P4/mmm", "property": "relaxed structure and formation energy", "method": {"name": "r²SCAN", "program": "our DFT code", "known_error": "On alloys and other crystals with few anions or none in our tests, it missed measured formation enthalpies by 0.05 eV per atom and volumes by 1.5% on average. Its competing phases and elements may have used any of our builds. Put on one zero, their energies agreed within 0.13 meV per atom in nine of ten, but about one magnetic run in fifty ended in another state."}, "notes": ["A learned potential took the relaxation's first steps, and DFT finished it. No distortion of lower symmetry was looked for, except any that an order of spins or orbitals brings, so the crystal may be unstable against one.", "The values with spin–orbit coupling rest on a further run, with no atom moved. All the others leave it out. In our tests on six compounds, our DFT code and VASP differed by 0.01 eV per atom on average in the coupling's effect on the formation energy.", "The hull is built from a list of measured and predicted phases of these elements, in the same method. Most of those were relaxed by a learned potential and then loosely by DFT, which in a few left the potential's cell as it was.", "In our tests the cohesive energies of 22 transition metals missed by 0.4 eV per atom on average, and a compound carries its elements' errors in proportion.", "The states at the Fermi level are averaged over about 0.1 eV.", "The formation energy is relative to ω-Ti (lower in r²SCAN than its usual form), fcc Pt and fcc Au.", "Our list of phases has no other structure of this formula, so none was compared."], "structure": {"cell": {"a": 3.357, "c": 5.66}, "sites": [["Ti", "1a", 0, 0, 0], ["Pt", "2h", 0.5, 0.5, 0.2396], ["Au", "1b", 0, 0, 0.5]], "relaxed_in": "r²SCAN", "before_relaxation": {"source": "a calculated one from the Alexandria database", "space_group": "P4/mmm", "cell": {"a": 3.377, "c": 5.723}, "sites": [["Ti", "1a", 0, 0, 0], ["Pt", "2h", 0.5, 0.5, 0.2381], ["Au", "1b", 0, 0, 0.5]]}}, "values": {"formation_energy_eV_per_atom": -0.689, "energy_above_hull_meV_per_atom": 65, "cohesive_energy_eV_per_atom": 5.56, "band_gap_eV": 0.0, "states_at_fermi_level_per_eV_per_atom": 0.39, "unenhanced_sommerfeld_coefficient_mJ_per_K2_per_mol_of_atoms": 0.91, "density_g_per_cm3": 16.53, "volume_Å3_per_atom": 15.95, "magnetic_order": "none", "formation_energy_with_spin_orbit_eV_per_atom": -0.672, "band_gap_with_spin_orbit_eV": 0.0, "states_at_fermi_level_with_spin_orbit_per_eV_per_atom": 0.4, "dimensions_of_bonding": 3, "is_polar": false, "nearest_neighbours_Å": {"Pt–Pt": 2.71, "Ti–Pt": 2.73, "Pt–Au": 2.79}, "neighbours": {"Ti": "8 Pt at 2.73 Å, 2 Au at 2.83 Å and 4 Ti at 3.36 Å", "Pt": "2 Pt at 2.71 and 2.95 Å, 4 Ti at 2.73 Å and 4 Au at 2.79 Å", "Au": "8 Pt at 2.79 Å and 2 Ti at 2.83 Å"}, "shortest_distances_of_other_pairs_Å": {"Au–Au": 3.36}, "lowest_mixture_of_other_formulas": [{"formula": "TiPt3", "space_group": "P-3m1", "share_of_atoms": 0.5, "formation_energy_eV_per_atom": -0.921, "structure_is_from": "the Materials Project"}, {"formula": "TiPtAu", "space_group": "P4/nmm", "share_of_atoms": 0.375, "formation_energy_eV_per_atom": -0.781, "structure_is_by_analogy": true}, {"formula": "Au", "share_of_atoms": 0.125}], "energy_above_that_mixture_meV_per_atom": 65}, "notes_on_the_results": {"notes": ["No lower state came from starting with parallel or opposed spins."]}, "run_times": {"relaxation_and_ground_state": ["The learned potential PET-MAD, first guess at the structure, which DFT may not use (4 atoms): 14 s on 4 vCPUs (Intel Xeon).", "Our DFT code, r²SCAN single point, 9 runs: from 4 s (4 atoms, 512 k-points, light settings) to 21 s (8 atoms, 256 k-points, spin-polarised, light settings) on 4 vCPUs (Intel Xeon), summing to 1.7 min.", "Our DFT code, r²SCAN relaxation (4 atoms, 576 k-points, 6 steps): 10 s on 4 vCPUs (Intel Xeon).", "Our DFT code, r²SCAN relaxation (4 atoms, 3,136 k-points, 5 steps): 14 s on 16 vCPUs (Intel Xeon).", "Our DFT code, r²SCAN single point with band energies (4 atoms, 720 k-points, bands at 306 k-points): 13 s on 4 vCPUs (Intel Xeon).", "Our DFT code, r²SCAN single point with density of states (4 atoms, 2,250 k-points): 14 s on 4 vCPUs (Intel Xeon).", "Our DFT code, r²SCAN+SOC single point with density of states (4 atoms, 2,250 k-points): 18 s on 16 vCPUs (Intel Xeon).", "Together these used 19 vCPU-minutes."]}}